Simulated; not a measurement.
{"formula": "La4Pt3Ag", "space_group": "Pmm2", "property": "electric field gradients and quadrupole couplings", "method": {"name": "r²SCAN", "program": "dft", "known_error": "These runs use's own PAW data, which differ from the ground state's."}, "notes": ["The gradients are for atoms at rest. Vzz is the tensor's principal value of largest size. A coupling is the size of eQVzz/h, for the isotope's tabulated quadrupole moment Q (Stone, IAEA, INDC(NDS)-0833, 2021). A site's number counts its element's sites in the structure's order.", "Spin–orbit coupling is left out, which can move the gradients at and beside Pt. In our tests it moved some heavy elements' by next to nothing, and Bi's in Bi₂Se₃ by over half."], "caution": "Some of these results are doubtful; see the notes after them.", "structure": {"cell": {"a": 4.013, "b": 4.664, "c": 11.149}, "sites": [["La", "1a", 0, 0, 0], ["La", "1b", 0, 0.5, 0.2816], ["La", "1c", 0.5, 0, 0.5008], ["La", "1d", 0.5, 0.5, 0.7612], ["Pt", "1a", 0, 0, 0.7297], ["Pt", "1b", 0, 0.5, 0.5449], ["Pt", "1c", 0.5, 0, 0.2233], ["Ag", "1d", 0.5, 0.5, 0.0564]], "relaxed_in": "r²SCAN", "starting_structure": "a calculated one from the Alexandria database"}, "values": {"sites": {"La1": {"Vzz_1e21_V_per_m2": 3.46, "asymmetry": 0.71, "isotope": "139La", "quadrupole_coupling_size_MHz": 17.2, "highest_NQR_line_MHz": 3.49}, "La2": {"Vzz_1e21_V_per_m2": 4.52, "asymmetry": 0.59, "isotope": "139La", "quadrupole_coupling_size_MHz": 22.5, "highest_NQR_line_MHz": 4.65}, "La3": {"Vzz_1e21_V_per_m2": 3.69, "asymmetry": 0.03, "isotope": "139La", "quadrupole_coupling_size_MHz": 18.4, "highest_NQR_line_MHz": 3.94}, "La4": {"Vzz_1e21_V_per_m2": 5.32, "asymmetry": 0.04, "isotope": "139La", "quadrupole_coupling_size_MHz": 26.5, "highest_NQR_line_MHz": 5.68}, "Pt1": {"Vzz_1e21_V_per_m2": 11.3, "asymmetry": 0.5, "Vzz_axis": "along a"}, "Pt2": {"Vzz_1e21_V_per_m2": -14.5, "asymmetry": 0.34, "Vzz_axis": "along b"}, "Pt3": {"Vzz_1e21_V_per_m2": 14.9, "asymmetry": 0.83, "Vzz_axis": "along a"}, "Ag": {"Vzz_1e21_V_per_m2": 7.98, "asymmetry": 0.29}}}, "ground_state": {"method": "r²SCAN", "program": "dft", "energy_above_hull_meV_per_atom": 16, "magnetic_order": "none"}, "notes_on_the_results": {"notes": ["By Löwdin's projections in the DFT code, Pt1's d orbitals hold 9.01 electrons, and dxy + dx²−y² − (dxz + dyz)/2 − dz² is −0.04, with z along the axis of Vzz; Pt2's d orbitals hold 9.00 electrons, and dxy + dx²−y² − (dxz + dyz)/2 − dz² is +0.01, with z along the axis of Vzz; Pt3's d orbitals hold 9.04 electrons, and dxy + dx²−y² − (dxz + dyz)/2 − dz² is −0.04, with z along the axis of Vzz. These counts move charge from anions to cations, so they compare only between sites with like neighbours, and to about 0.03 electron. A positive imbalance makes Vzz more positive, but uneven p orbitals, which aren't counted, often outweigh it.", "The gradient at Pt1, Pt2 and Pt3 is what is left of large parts that cancel.", "At La1, La2, La3, La4 and Ag, a coarser mesh of k-points may change the gradient by up to a quarter, or by 0.04 × 10²¹ V/m² where it is small.", "We haven't compared a gradient at Pt1, Pt2 and Pt3 with measurement, so the known error doesn't cover it.", "Where the asymmetry is near 1, Vzz's sign and axis say little."]}, "run_times": {"this_property": ["r²SCAN single point with electric field gradients (8 atoms, 1,800 k-points): 68 s on 16 vCPUs (Intel Xeon).", "r²SCAN single point with electric field gradients on a coarser k-mesh as a check (8 atoms, 880 k-points): 3.4 min on 4 vCPUs (Intel Xeon).", "r²SCAN single point (8 atoms, 432 k-points): 71 s on 4 vCPUs (AMD EPYC).", "Together these used 37 vCPU-minutes."]}}